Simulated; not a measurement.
{"formula": "MgCd2S3", "space_group": "Imm2", "property": "Seebeck coefficient against doping and temperature", "of": {"carriers": "electrons"}, "method": {"name": "Boltzmann equation at a constant relaxation time, on HSE06's bands with spin–orbit coupling, as our own script fitted them to its levels and r²SCAN's", "program": "The DFT code and BoltzTraP2 26.3.1"}, "notes": ["BoltzTraP2 interpolated the bands from 274 k-points that symmetry leaves distinct, and misses further points near the edges by about 1 meV.", "Each mass is that of one parabolic band with as many electrons and the same conductivity or Seebeck coefficient.", "The values without an axis are for grains of all orientations side by side.", "While one sign of carrier conducts, the coefficient depends on how the relaxation time changes with energy, and not on its length. The second set of values has scattering in proportion to the density of states, which in doped crystals missed measurements by more, nearly always falling short, and sometimes had the wrong sign.", "The highest power factor is sought among the dopings of 10¹⁷ to 10²¹ per cm³ that give the coefficient the carriers' own sign, and leave the Fermi level within 0.5 eV of the gap.", "Doping only moves the Fermi level in the static crystal's bands, which is crude at 10²¹ per cm³. Phonon drag and polarons are left out, and whether the crystal can be so doped or so heated isn't calculated.", "The remaining notes are on the crystal's structure and ground state.", "The gap in r²SCAN is typically 20 to 30% too narrow, by our tests."], "caution": "Some of these results are doubtful; see the notes after them.", "structure": {"cell": {"a": 4.107, "b": 12.308, "c": 5.796}, "sites": [["Mg", "2a", 0, 0, 0], ["Cd", "4d", 0, 0.3347, 0.0031], ["S", "2b", 0, 0.5, 0.2676], ["S", "4d", 0, 0.162, 0.2444]], "relaxed_in": "r²SCAN", "starting_structure": "a calculated one from the Alexandria database"}, "values": {"net_doping_per_cm3": [1e+18, 1e+19, 1e+20, 1e+21], "seebeck_coefficient_microvolt_per_K": {"300 K": [-298, -124, -33, null], "600 K": [-388, -199, -64, null], "900 K": [-442, -250, -94, null]}, "seebeck_coefficient_with_scattering_by_density_of_states_microvolt_per_K": {"300 K": [-248, -87, -15, null], "600 K": [-336, -152, -32, null], "900 K": [-388, -197, -51, null]}, "seebeck_coefficient_by_axis_microvolt_per_K": {"a": {"300 K": [-298, -124, -33, null], "600 K": [-388, -199, -64, null], "900 K": [-442, -250, -94, null]}, "b": {"300 K": [-298, -124, -33, null], "600 K": [-388, -199, -64, null], "900 K": [-442, -250, -94, null]}, "c": {"300 K": [-298, -124, -33, null], "600 K": [-388, -199, -65, null], "900 K": [-443, -250, -94, null]}}, "conductivity_over_relaxation_time_1e18_per_ohm_m_s": {"300 K": [0.13, 1.2, 10, null], "600 K": [0.12, 1.2, 10, null], "900 K": [0.11, 1.1, 9.9, null]}, "conductivity_over_relaxation_time_by_axis_1e18_per_ohm_m_s": {"a": {"300 K": [0.13, 1.3, 11, null], "600 K": [0.12, 1.2, 10, null], "900 K": [0.12, 1.2, 10, null]}, "b": {"300 K": [0.12, 1.2, 10, null], "600 K": [0.12, 1.2, 10, null], "900 K": [0.11, 1.1, 9.8, null]}, "c": {"300 K": [0.12, 1.2, 10, null], "600 K": [0.12, 1.2, 10, null], "900 K": [0.11, 1.1, 9.8, null]}}, "fermi_level_above_the_conduction_band_bottom_eV": {"300 K": [-0.02, 0.07, 0.32, null], "600 K": [-0.1, 0.04, 0.32, null], "900 K": [-0.2, -0.01, 0.3, null]}, "conductivity_mass_in_electron_masses": {"300 K": [0.22, 0.23, 0.27, null], "600 K": [0.23, 0.24, 0.28, null], "900 K": [0.25, 0.25, 0.28, null]}, "seebeck_mass_in_electron_masses": {"300 K": [0.22, 0.22, 0.24, null], "600 K": [0.22, 0.22, 0.24, null], "900 K": [0.22, 0.23, 0.24, null]}, "highest_power_factor_over_relaxation_time_1e10_W_per_m_K2_s": {"300 K": 1.9, "600 K": 5.2, "900 K": 9.3}, "doping_at_that_power_factor_per_cm3": {"300 K": 9e+18, "600 K": 3e+19, "900 K": 5e+19}, "seebeck_coefficient_at_that_power_factor_microvolt_per_K": {"300 K": -134, "600 K": -134, "900 K": -137}, "gap_of_these_bands_eV": 2.77}, "ground_state": {"method": "r²SCAN", "program": "dft", "energy_above_hull_meV_per_atom": 12, "magnetic_order": "none"}, "notes_on_the_results": {"notes": ["The bands are r²SCAN's, corrected by a fit to HSE06's own levels at 51 k-points. Near the edges the fit misses a point that is left out of it by about 2 meV, on average.", "The bands have a gap of 2.77 eV, against a gap of 2.24 eV in r²SCAN with spin–orbit coupling.", "Within 0.3 eV of their bottom, the conduction bands have minima at Γ (one valley).", "A null Seebeck coefficient at one doping is where the Fermi level would lie over 0.5 eV beyond the gap, which wasn't calculated."], "on_the_method": {"known_error": "In our only tests with gaps over 1 eV in r²SCAN, on three oxides and TiCoSb, whose gaps reach 2.2 eV, it fell short of all 14 measured coefficients, typically by a third."}}, "run_times": {"this_property": ["r²SCAN+SOC single point with band energies, 3 runs (6 atoms, 64 k-points): from 13 s (bands at 50 k-points) to 27 s (bands at 138 k-points) on 16 vCPUs (AMD EPYC), summing to 56 s.", "r²SCAN+SOC single point with band energies, 3 runs (6 atoms, 64 k-points): from 19 s (bands at 6 k-points) to 23 s (bands at 15 k-points) on 4 vCPUs (AMD EPYC), summing to 62 s.", "Gaussian-process model of a hybrid's correction to the bands, 3 runs: 2 s each on 4 vCPUs (AMD EPYC), summing to 6 s.", "HSE06+SOC single point with band energies, 2 runs (6 atoms, 48 k-points, light settings): 96 s (bands at 16 k-points) and 1.9 min (bands at 20 k-points) on 16 vCPUs (AMD EPYC).", "BoltzTraP2, band interpolation and Boltzmann transport (6 atoms, 12 bands, 274 irreducible k-points): 8 s on 4 vCPUs (AMD EPYC).", "BoltzTraP2, band interpolation and search for valleys (6 atoms, 12 bands, 274 irreducible k-points): 4 s on 4 vCPUs (AMD EPYC).", "Together these used 75 vCPU-minutes."]}}